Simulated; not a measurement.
{"formula": "MoO3", "space_group": "Pnma", "property": "the optical frequencies, with the atoms that move in each", "method": {"name": "lattice dynamics at Γ, starting from the crystal as relaxed in vdW-DF3-opt2", "program": "VASP 6.6.1", "run_in": "vdW-DF3-opt2", "as_run": ["VASP calculated the vibrations at Γ from displacements in vdW-DF3-opt2, for the relaxed crystal."], "in_general": "The harmonic frequencies at the zone centre of the primitive cell are calculated in the ground state's own method and magnetic order, for a metal or an insulator. They leave out the longitudinal shift, anharmonicity and the rest of the zone, so they can't show that a crystal is stable. Against 15 or more crystals' measurements, r²SCAN's and HSE06's highest frequency was typically 2 or 3% off, more if soft. Our DFT code gives the force constants, or VASP the forces on displaced atoms, from which our own scripts take them. The scripts impose the crystal's symmetry and the acoustic sum rule, and find the modes."}, "notes": ["VASP calculated the vibrations at Γ from displacements in vdW-DF3-opt2, for the relaxed crystal."], "values": {"lowest_optical_vibration_at_Γ_in_cm⁻¹": 40, "highest_vibration_at_Γ_without_the_longitudinal_shift_in_cm⁻¹": 1018}, "structure": {"cell": {"a": 14.108, "b": 3.697, "c": 3.898}, "sites": [["Mo", "4c", 0.1031, 0.25, 0.0716], ["O", "4c", 0.0869, 0.25, 0.5199], ["O", "4c", 0.2218, 0.25, 0.0318], ["O", "4c", 0.4348, 0.25, 0.4988]], "relaxed_in": "vdW-DF3-opt2", "starting_structure": "a measured one from the Crystallography Open Database"}, "notes_on_the_results": {"notes": ["Optical vibrations at Γ in cm⁻¹, each with the element that has the largest share of its kinetic energy: 40 (66% Mo), 49 (70% Mo), 54 (70% Mo), 75 (71% Mo), 92 (78% Mo), 101 (74% Mo), 119 (86% Mo), 137 (70% Mo), 141 (70% Mo), 179 (100% O), 195 (90% O), 212 (88% O), 217 (96% O), 230 (98% O), 235 (99% O), 245 (70% O), 248 (99% O), 261 (98% O), 263 (85% O), 273 (85% O), 279 (88% O), 319 (83% O), 319 (85% O), 323 (90% O), 328 (82% O), 337 (94% O), 347 (92% O), 350 (96% O), 352 (92% O), 406 (81% O), 444 (90% O), 446 (90% O), 460 (84% O), 525 (97% O), 526 (97% O), 627 (98% O), 627 (98% O), 741 (91% O), 744 (91% O), 745 (91% O), 747 (91% O), 970 (88% O), 1010 (85% O), 1013 (85% O), 1018 (85% O). In a polar crystal these are the transverse frequencies.", "Each element's frequency in cm⁻¹, if one of its atoms moved in every primitive cell, all in step, with the other atoms held, as a root mean square over sites and directions: Mo 306 and O 497. That leaves out the forces between an atom and its own copies, the nearest 3.7 Å away, so an atom that moved alone could be far faster. The root mean square of all the frequencies at Γ, with the three acoustic ones as zero, is 457 cm⁻¹."]}, "run_times": {"this_calculation": ["VASP, vdW-DF3-opt2 forces in one displaced cell for Γ phonons, 16 runs (16 atoms, 72 k-points): 2.2 to 3.9 min each on 16 vCPUs, summing to 46 min."]}}